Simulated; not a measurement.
{"series": "A molecule breaks one of a surface atom's bonds (the etchant: HX; the proton's relay: none; the surface: Si(111), with one H on each top Si atom; the site: 1; the bond: to *Si (a back bond); the atom's end groups: X; the atom's bonds to the solid: 3)", "what_changes": "the halogen X", "about": "These values are gathered from the members' own records, and the series may have further members that aren't given here. A pair of members is compared in the methods that have both. The methods disagree on it if two put it in opposite orders, each by more than any stated margin, and it's otherwise too close to tell if one is within that margin. Signs are counted likewise. A percentage is null where the mean size is within the margin. Agreement between methods doesn't show that they're right.", "quantities": [{"quantity": "the barrier from the lowest earlier minimum on the surface to the saddle, in eV", "methods_and_checks": [{"for": ["Br"], "about": "Plane-wave PAW DFT on slabs in VASP 6.6.1, with no zero-point terms. A learned potential proposed the structures, r²SCAN+rVV10 converged them, and any other method is a single point on those. Where 17 saddles from the same search were set against experiments, mostly for small molecules on silicon and metals, r²SCAN+rVV10's energy from the gas was off by 0.38 eV on average (70% of their mean size), and too low in 16. Against seven measured activation energies of eliminations from silanes, halodisilanes and germanes in the gas, r²SCAN+rVV10 with zero-point terms was off by 0.18 eV on average (8%), and missed our mark on the changes between like reactions (0.28 eV off, or about 100% of their mean size). On those molecules ωB97M-V (7%) and CCSD(T) (5%) met our marks. The highest step of one atom's removal didn't predict the measured activation energies of eight whole etches of Si and SiO₂, and missed our mark. Three of those, all by halogens or their atoms, had a stage for which no path to a stable product was found, and the other five were off by 0.8 eV on average (about 80%). These checks, and any counts of repeated searches, are from calculations in our DFT code, another code. The quickest 26 of 28 steps that were searched afresh in both codes had the same sort of outcome, though in one a search found only a part of the path. Their r²SCAN+rVV10 barriers and other energies differed by a mean 0.018 eV (under 2%), and by at most 0.05 eV but for two reaction energies (0.13 and 0.28 eV), whose searches probably found different products. The other 2 weren't compared. RPBE has no dispersion term, so can put a state that dispersion binds, as it does a large adsorbed molecule, far too high. The methods' agreement is therefore also counted without it."}, {"for": ["I"], "about": "Plane-wave PAW DFT on slabs in VASP 6.6.1, with no zero-point terms. A learned potential proposed the structures, r²SCAN+rVV10 converged them, and any other method is a single point on those. Where 17 saddles from the same search were set against experiments, mostly for small molecules on silicon and metals, r²SCAN+rVV10's energy from the gas was off by 0.38 eV on average (70% of their mean size), and too low in 16. Against seven measured activation energies of eliminations from silanes, halodisilanes and germanes in the gas, r²SCAN+rVV10 with zero-point terms was off by 0.18 eV on average (8%), and missed our mark on the changes between like reactions (0.28 eV off, or about 100% of their mean size). On those molecules ωB97M-V (7%) and CCSD(T) (5%) met our marks. The highest step of one atom's removal didn't predict the measured activation energies of eight whole etches of Si and SiO₂, and missed our mark. Three of those, all by halogens or their atoms, had a stage for which no path to a stable product was found, and the other five were off by 0.8 eV on average (about 80%). These checks, and any counts of repeated searches, are from calculations in our DFT code, another code. The quickest 26 of 28 steps that were searched afresh in both codes had the same sort of outcome, though in one a search found only a part of the path. Their r²SCAN+rVV10 barriers and other energies differed by a mean 0.018 eV (under 2%), and by at most 0.05 eV but for two reaction energies (0.13 and 0.28 eV), whose searches probably found different products. The other 2 weren't compared. RPBE has no dispersion term, so can put a state that dispersion binds, as it does a large adsorbed molecule, far too high. The methods' agreement is therefore also counted without it. A value “on a cluster” is a hybrid's on the slab, corrected to the named method on a cluster that is cut from it, and so isn't independent of that hybrid's."}], "members": [{"member": "Br", "note": "Its own record lists a doubt.", "r²SCAN+rVV10": 1.98, "HSE06-D3(BJ)": 2.04, "rev-vdW-DF2": 1.81, "RPBE": 2.26}, {"member": "I", "r²SCAN+rVV10": 2.12, "CCSD(T) on a cluster": 2.29, "HSE06-D3(BJ)": 2.17, "rev-vdW-DF2": 1.97, "RPBE": 2.33, "ωB97M-V on a cluster": 2.13}], "agreement": {"margin": 0.03, "all methods but RPBE and CCSD(T) on a cluster and ωB97M-V on a cluster": {"on_each_member's_sign": {"agree": 2, "disagree": 0}, "on_each_pair's_order": {"agree": 1, "disagree": 0}}, "all methods": {"on_each_member's_sign": {"agree": 2, "disagree": 0}, "on_each_pair's_order": {"agree": 1, "disagree": 0}}, "HSE06-D3(BJ) against r²SCAN+rVV10": {"on_each_member's_sign": {"agree": 2, "disagree": 0}, "on_each_pair's_order": {"agree": 1, "disagree": 0}, "mean_difference": 0.055, "mean_absolute_difference_as_percent_of_the_mean_size": 2.7, "mean_absolute_difference_in_changes_between_members_as_percent_of_their_mean_size": 7.1}, "rev-vdW-DF2 against r²SCAN+rVV10": {"on_each_member's_sign": {"agree": 2, "disagree": 0}, "on_each_pair's_order": {"agree": 1, "disagree": 0}, "mean_difference": -0.16, "mean_absolute_difference_as_percent_of_the_mean_size": 7.8, "mean_absolute_difference_in_changes_between_members_as_percent_of_their_mean_size": 14.3}, "RPBE against r²SCAN+rVV10": {"on_each_member's_sign": {"agree": 2, "disagree": 0}, "on_each_pair's_order": {"agree": 1, "disagree": 0}, "mean_difference": 0.245, "mean_absolute_difference_as_percent_of_the_mean_size": 12.0, "mean_absolute_difference_in_changes_between_members_as_percent_of_their_mean_size": 50.0}}}, {"quantity": "the largest rise on the whole way from the reactants to the products, any desorption included, in eV", "methods_and_checks": [{"for": ["Br"], "about": "Plane-wave PAW DFT on slabs in VASP 6.6.1, with no zero-point terms. A learned potential proposed the structures, r²SCAN+rVV10 converged them, and any other method is a single point on those. Where 17 saddles from the same search were set against experiments, mostly for small molecules on silicon and metals, r²SCAN+rVV10's energy from the gas was off by 0.38 eV on average (70% of their mean size), and too low in 16. Against seven measured activation energies of eliminations from silanes, halodisilanes and germanes in the gas, r²SCAN+rVV10 with zero-point terms was off by 0.18 eV on average (8%), and missed our mark on the changes between like reactions (0.28 eV off, or about 100% of their mean size). On those molecules ωB97M-V (7%) and CCSD(T) (5%) met our marks. The highest step of one atom's removal didn't predict the measured activation energies of eight whole etches of Si and SiO₂, and missed our mark. Three of those, all by halogens or their atoms, had a stage for which no path to a stable product was found, and the other five were off by 0.8 eV on average (about 80%). These checks, and any counts of repeated searches, are from calculations in our DFT code, another code. The quickest 26 of 28 steps that were searched afresh in both codes had the same sort of outcome, though in one a search found only a part of the path. Their r²SCAN+rVV10 barriers and other energies differed by a mean 0.018 eV (under 2%), and by at most 0.05 eV but for two reaction energies (0.13 and 0.28 eV), whose searches probably found different products. The other 2 weren't compared. RPBE has no dispersion term, so can put a state that dispersion binds, as it does a large adsorbed molecule, far too high. The methods' agreement is therefore also counted without it."}, {"for": ["I"], "about": "Plane-wave PAW DFT on slabs in VASP 6.6.1, with no zero-point terms. A learned potential proposed the structures, r²SCAN+rVV10 converged them, and any other method is a single point on those. Where 17 saddles from the same search were set against experiments, mostly for small molecules on silicon and metals, r²SCAN+rVV10's energy from the gas was off by 0.38 eV on average (70% of their mean size), and too low in 16. Against seven measured activation energies of eliminations from silanes, halodisilanes and germanes in the gas, r²SCAN+rVV10 with zero-point terms was off by 0.18 eV on average (8%), and missed our mark on the changes between like reactions (0.28 eV off, or about 100% of their mean size). On those molecules ωB97M-V (7%) and CCSD(T) (5%) met our marks. The highest step of one atom's removal didn't predict the measured activation energies of eight whole etches of Si and SiO₂, and missed our mark. Three of those, all by halogens or their atoms, had a stage for which no path to a stable product was found, and the other five were off by 0.8 eV on average (about 80%). These checks, and any counts of repeated searches, are from calculations in our DFT code, another code. The quickest 26 of 28 steps that were searched afresh in both codes had the same sort of outcome, though in one a search found only a part of the path. Their r²SCAN+rVV10 barriers and other energies differed by a mean 0.018 eV (under 2%), and by at most 0.05 eV but for two reaction energies (0.13 and 0.28 eV), whose searches probably found different products. The other 2 weren't compared. RPBE has no dispersion term, so can put a state that dispersion binds, as it does a large adsorbed molecule, far too high. The methods' agreement is therefore also counted without it. A value “on a cluster” is a hybrid's on the slab, corrected to the named method on a cluster that is cut from it, and so isn't independent of that hybrid's."}], "members": [{"member": "Br", "note": "Its own record lists a doubt.", "r²SCAN+rVV10": 1.98, "HSE06-D3(BJ)": 2.04, "rev-vdW-DF2": 1.81, "RPBE": 2.26}, {"member": "I", "r²SCAN+rVV10": 2.12, "CCSD(T) on a cluster": 2.29, "HSE06-D3(BJ)": 2.17, "rev-vdW-DF2": 1.97, "RPBE": 2.39, "ωB97M-V on a cluster": 2.13}], "agreement": {"margin": 0.03, "all methods but RPBE and CCSD(T) on a cluster and ωB97M-V on a cluster": {"on_each_member's_sign": {"agree": 2, "disagree": 0}, "on_each_pair's_order": {"agree": 1, "disagree": 0}}, "all methods": {"on_each_member's_sign": {"agree": 2, "disagree": 0}, "on_each_pair's_order": {"agree": 1, "disagree": 0}}, "HSE06-D3(BJ) against r²SCAN+rVV10": {"on_each_member's_sign": {"agree": 2, "disagree": 0}, "on_each_pair's_order": {"agree": 1, "disagree": 0}, "mean_difference": 0.055, "mean_absolute_difference_as_percent_of_the_mean_size": 2.7, "mean_absolute_difference_in_changes_between_members_as_percent_of_their_mean_size": 7.1}, "rev-vdW-DF2 against r²SCAN+rVV10": {"on_each_member's_sign": {"agree": 2, "disagree": 0}, "on_each_pair's_order": {"agree": 1, "disagree": 0}, "mean_difference": -0.16, "mean_absolute_difference_as_percent_of_the_mean_size": 7.8, "mean_absolute_difference_in_changes_between_members_as_percent_of_their_mean_size": 14.3}, "RPBE against r²SCAN+rVV10": {"on_each_member's_sign": {"agree": 2, "disagree": 0}, "on_each_pair's_order": {"agree": 1, "disagree": 0}, "mean_difference": 0.275, "mean_absolute_difference_as_percent_of_the_mean_size": 13.4, "mean_absolute_difference_in_changes_between_members_as_percent_of_their_mean_size": 7.1}}}, {"quantity": "the saddle's energy from the gas, in eV", "methods_and_checks": [{"for": ["Br"], "about": "Plane-wave PAW DFT on slabs in VASP 6.6.1, with no zero-point terms. A learned potential proposed the structures, r²SCAN+rVV10 converged them, and any other method is a single point on those. Where 17 saddles from the same search were set against experiments, mostly for small molecules on silicon and metals, r²SCAN+rVV10's energy from the gas was off by 0.38 eV on average (70% of their mean size), and too low in 16. Against seven measured activation energies of eliminations from silanes, halodisilanes and germanes in the gas, r²SCAN+rVV10 with zero-point terms was off by 0.18 eV on average (8%), and missed our mark on the changes between like reactions (0.28 eV off, or about 100% of their mean size). On those molecules ωB97M-V (7%) and CCSD(T) (5%) met our marks. The highest step of one atom's removal didn't predict the measured activation energies of eight whole etches of Si and SiO₂, and missed our mark. Three of those, all by halogens or their atoms, had a stage for which no path to a stable product was found, and the other five were off by 0.8 eV on average (about 80%). These checks, and any counts of repeated searches, are from calculations in our DFT code, another code. The quickest 26 of 28 steps that were searched afresh in both codes had the same sort of outcome, though in one a search found only a part of the path. Their r²SCAN+rVV10 barriers and other energies differed by a mean 0.018 eV (under 2%), and by at most 0.05 eV but for two reaction energies (0.13 and 0.28 eV), whose searches probably found different products. The other 2 weren't compared. RPBE has no dispersion term, so can put a state that dispersion binds, as it does a large adsorbed molecule, far too high. The methods' agreement is therefore also counted without it."}, {"for": ["I"], "about": "Plane-wave PAW DFT on slabs in VASP 6.6.1, with no zero-point terms. A learned potential proposed the structures, r²SCAN+rVV10 converged them, and any other method is a single point on those. Where 17 saddles from the same search were set against experiments, mostly for small molecules on silicon and metals, r²SCAN+rVV10's energy from the gas was off by 0.38 eV on average (70% of their mean size), and too low in 16. Against seven measured activation energies of eliminations from silanes, halodisilanes and germanes in the gas, r²SCAN+rVV10 with zero-point terms was off by 0.18 eV on average (8%), and missed our mark on the changes between like reactions (0.28 eV off, or about 100% of their mean size). On those molecules ωB97M-V (7%) and CCSD(T) (5%) met our marks. The highest step of one atom's removal didn't predict the measured activation energies of eight whole etches of Si and SiO₂, and missed our mark. Three of those, all by halogens or their atoms, had a stage for which no path to a stable product was found, and the other five were off by 0.8 eV on average (about 80%). These checks, and any counts of repeated searches, are from calculations in our DFT code, another code. The quickest 26 of 28 steps that were searched afresh in both codes had the same sort of outcome, though in one a search found only a part of the path. Their r²SCAN+rVV10 barriers and other energies differed by a mean 0.018 eV (under 2%), and by at most 0.05 eV but for two reaction energies (0.13 and 0.28 eV), whose searches probably found different products. The other 2 weren't compared. RPBE has no dispersion term, so can put a state that dispersion binds, as it does a large adsorbed molecule, far too high. The methods' agreement is therefore also counted without it. A value “on a cluster” is a hybrid's on the slab, corrected to the named method on a cluster that is cut from it, and so isn't independent of that hybrid's."}], "members": [{"member": "Br", "note": "Its own record lists a doubt.", "r²SCAN+rVV10": 1.79, "HSE06-D3(BJ)": 1.79, "rev-vdW-DF2": 1.6, "RPBE": 2.29}, {"member": "I", "r²SCAN+rVV10": 1.92, "CCSD(T) on a cluster": 2.06, "HSE06-D3(BJ)": 1.87, "rev-vdW-DF2": 1.74, "RPBE": 2.39, "ωB97M-V on a cluster": 1.9}], "agreement": {"margin": 0.03, "all methods but RPBE and CCSD(T) on a cluster and ωB97M-V on a cluster": {"on_each_member's_sign": {"agree": 2, "disagree": 0}, "on_each_pair's_order": {"agree": 1, "disagree": 0}}, "all methods": {"on_each_member's_sign": {"agree": 2, "disagree": 0}, "on_each_pair's_order": {"agree": 1, "disagree": 0}}, "HSE06-D3(BJ) against r²SCAN+rVV10": {"on_each_member's_sign": {"agree": 2, "disagree": 0}, "on_each_pair's_order": {"agree": 1, "disagree": 0}, "mean_difference": -0.025, "mean_absolute_difference_as_percent_of_the_mean_size": 1.3, "mean_absolute_difference_in_changes_between_members_as_percent_of_their_mean_size": 38.5}, "rev-vdW-DF2 against r²SCAN+rVV10": {"on_each_member's_sign": {"agree": 2, "disagree": 0}, "on_each_pair's_order": {"agree": 1, "disagree": 0}, "mean_difference": -0.185, "mean_absolute_difference_as_percent_of_the_mean_size": 10.0, "mean_absolute_difference_in_changes_between_members_as_percent_of_their_mean_size": 7.7}, "RPBE against r²SCAN+rVV10": {"on_each_member's_sign": {"agree": 2, "disagree": 0}, "on_each_pair's_order": {"agree": 1, "disagree": 0}, "mean_difference": 0.485, "mean_absolute_difference_as_percent_of_the_mean_size": 26.1, "mean_absolute_difference_in_changes_between_members_as_percent_of_their_mean_size": 23.1}}}, {"quantity": "the adsorption energy, in eV", "methods_and_checks": [{"for": ["Br"], "about": "Plane-wave PAW DFT on slabs in VASP 6.6.1, with no zero-point terms. A learned potential proposed the structures, r²SCAN+rVV10 converged them, and any other method is a single point on those. Where 17 saddles from the same search were set against experiments, mostly for small molecules on silicon and metals, r²SCAN+rVV10's energy from the gas was off by 0.38 eV on average (70% of their mean size), and too low in 16. Against seven measured activation energies of eliminations from silanes, halodisilanes and germanes in the gas, r²SCAN+rVV10 with zero-point terms was off by 0.18 eV on average (8%), and missed our mark on the changes between like reactions (0.28 eV off, or about 100% of their mean size). On those molecules ωB97M-V (7%) and CCSD(T) (5%) met our marks. The highest step of one atom's removal didn't predict the measured activation energies of eight whole etches of Si and SiO₂, and missed our mark. Three of those, all by halogens or their atoms, had a stage for which no path to a stable product was found, and the other five were off by 0.8 eV on average (about 80%). These checks, and any counts of repeated searches, are from calculations in our DFT code, another code. The quickest 26 of 28 steps that were searched afresh in both codes had the same sort of outcome, though in one a search found only a part of the path. Their r²SCAN+rVV10 barriers and other energies differed by a mean 0.018 eV (under 2%), and by at most 0.05 eV but for two reaction energies (0.13 and 0.28 eV), whose searches probably found different products. The other 2 weren't compared. RPBE has no dispersion term, so can put a state that dispersion binds, as it does a large adsorbed molecule, far too high. The methods' agreement is therefore also counted without it."}, {"for": ["I"], "about": "Plane-wave PAW DFT on slabs in VASP 6.6.1, with no zero-point terms. A learned potential proposed the structures, r²SCAN+rVV10 converged them, and any other method is a single point on those. Where 17 saddles from the same search were set against experiments, mostly for small molecules on silicon and metals, r²SCAN+rVV10's energy from the gas was off by 0.38 eV on average (70% of their mean size), and too low in 16. Against seven measured activation energies of eliminations from silanes, halodisilanes and germanes in the gas, r²SCAN+rVV10 with zero-point terms was off by 0.18 eV on average (8%), and missed our mark on the changes between like reactions (0.28 eV off, or about 100% of their mean size). On those molecules ωB97M-V (7%) and CCSD(T) (5%) met our marks. The highest step of one atom's removal didn't predict the measured activation energies of eight whole etches of Si and SiO₂, and missed our mark. Three of those, all by halogens or their atoms, had a stage for which no path to a stable product was found, and the other five were off by 0.8 eV on average (about 80%). These checks, and any counts of repeated searches, are from calculations in our DFT code, another code. The quickest 26 of 28 steps that were searched afresh in both codes had the same sort of outcome, though in one a search found only a part of the path. Their r²SCAN+rVV10 barriers and other energies differed by a mean 0.018 eV (under 2%), and by at most 0.05 eV but for two reaction energies (0.13 and 0.28 eV), whose searches probably found different products. The other 2 weren't compared. RPBE has no dispersion term, so can put a state that dispersion binds, as it does a large adsorbed molecule, far too high. The methods' agreement is therefore also counted without it. A value “on a cluster” is a hybrid's on the slab, corrected to the named method on a cluster that is cut from it, and so isn't independent of that hybrid's."}], "members": [{"member": "Br", "note": "Its own record lists a doubt.", "r²SCAN+rVV10": -0.19, "HSE06-D3(BJ)": -0.25, "rev-vdW-DF2": -0.21, "RPBE": 0.03}, {"member": "I", "r²SCAN+rVV10": -0.2, "CCSD(T) on a cluster": -0.23, "HSE06-D3(BJ)": -0.31, "rev-vdW-DF2": -0.23, "RPBE": 0.06, "ωB97M-V on a cluster": -0.24}], "agreement": {"margin": 0.03, "all methods but RPBE and CCSD(T) on a cluster and ωB97M-V on a cluster": {"on_each_member's_sign": {"agree": 2, "disagree": 0}, "on_each_pair's_order": {"agree": 0, "disagree": 0, "too_close_to_tell": 1}}, "all methods": {"on_each_member's_sign": {"agree": 0, "disagree": 1, "too_close_to_tell": 1}, "on_each_pair's_order": {"agree": 0, "disagree": 0, "too_close_to_tell": 1}}, "HSE06-D3(BJ) against r²SCAN+rVV10": {"on_each_member's_sign": {"agree": 2, "disagree": 0}, "on_each_pair's_order": {"agree": 0, "disagree": 0, "too_close_to_tell": 1}, "mean_difference": -0.085, "mean_absolute_difference_as_percent_of_the_mean_size": 43.6, "mean_absolute_difference_in_changes_between_members_as_percent_of_their_mean_size": null}, "rev-vdW-DF2 against r²SCAN+rVV10": {"on_each_member's_sign": {"agree": 2, "disagree": 0}, "on_each_pair's_order": {"agree": 0, "disagree": 0, "too_close_to_tell": 1}, "mean_difference": -0.025, "mean_absolute_difference_as_percent_of_the_mean_size": 12.8, "mean_absolute_difference_in_changes_between_members_as_percent_of_their_mean_size": null}, "RPBE against r²SCAN+rVV10": {"on_each_member's_sign": {"agree": 0, "disagree": 1, "too_close_to_tell": 1}, "on_each_pair's_order": {"agree": 0, "disagree": 0, "too_close_to_tell": 1}, "mean_difference": 0.24, "mean_absolute_difference_as_percent_of_the_mean_size": 123.1, "mean_absolute_difference_in_changes_between_members_as_percent_of_their_mean_size": null}}}, {"quantity": "the reaction energy, in eV", "methods_and_checks": [{"for": ["Br"], "about": "Plane-wave PAW DFT on slabs in VASP 6.6.1, with no zero-point terms. A learned potential proposed the structures, r²SCAN+rVV10 converged them, and any other method is a single point on those. Where 17 saddles from the same search were set against experiments, mostly for small molecules on silicon and metals, r²SCAN+rVV10's energy from the gas was off by 0.38 eV on average (70% of their mean size), and too low in 16. Against seven measured activation energies of eliminations from silanes, halodisilanes and germanes in the gas, r²SCAN+rVV10 with zero-point terms was off by 0.18 eV on average (8%), and missed our mark on the changes between like reactions (0.28 eV off, or about 100% of their mean size). On those molecules ωB97M-V (7%) and CCSD(T) (5%) met our marks. The highest step of one atom's removal didn't predict the measured activation energies of eight whole etches of Si and SiO₂, and missed our mark. Three of those, all by halogens or their atoms, had a stage for which no path to a stable product was found, and the other five were off by 0.8 eV on average (about 80%). These checks, and any counts of repeated searches, are from calculations in our DFT code, another code. The quickest 26 of 28 steps that were searched afresh in both codes had the same sort of outcome, though in one a search found only a part of the path. Their r²SCAN+rVV10 barriers and other energies differed by a mean 0.018 eV (under 2%), and by at most 0.05 eV but for two reaction energies (0.13 and 0.28 eV), whose searches probably found different products. The other 2 weren't compared. RPBE has no dispersion term, so can put a state that dispersion binds, as it does a large adsorbed molecule, far too high. The methods' agreement is therefore also counted without it."}, {"for": ["I"], "about": "Plane-wave PAW DFT on slabs in VASP 6.6.1, with no zero-point terms. A learned potential proposed the structures, r²SCAN+rVV10 converged them, and any other method is a single point on those. Where 17 saddles from the same search were set against experiments, mostly for small molecules on silicon and metals, r²SCAN+rVV10's energy from the gas was off by 0.38 eV on average (70% of their mean size), and too low in 16. Against seven measured activation energies of eliminations from silanes, halodisilanes and germanes in the gas, r²SCAN+rVV10 with zero-point terms was off by 0.18 eV on average (8%), and missed our mark on the changes between like reactions (0.28 eV off, or about 100% of their mean size). On those molecules ωB97M-V (7%) and CCSD(T) (5%) met our marks. The highest step of one atom's removal didn't predict the measured activation energies of eight whole etches of Si and SiO₂, and missed our mark. Three of those, all by halogens or their atoms, had a stage for which no path to a stable product was found, and the other five were off by 0.8 eV on average (about 80%). These checks, and any counts of repeated searches, are from calculations in our DFT code, another code. The quickest 26 of 28 steps that were searched afresh in both codes had the same sort of outcome, though in one a search found only a part of the path. Their r²SCAN+rVV10 barriers and other energies differed by a mean 0.018 eV (under 2%), and by at most 0.05 eV but for two reaction energies (0.13 and 0.28 eV), whose searches probably found different products. The other 2 weren't compared. RPBE has no dispersion term, so can put a state that dispersion binds, as it does a large adsorbed molecule, far too high. The methods' agreement is therefore also counted without it. A value “on a cluster” is a hybrid's on the slab, corrected to the named method on a cluster that is cut from it, and so isn't independent of that hybrid's."}], "members": [{"member": "Br", "note": "Its own record lists a doubt.", "r²SCAN+rVV10": 0.42, "HSE06-D3(BJ)": 0.36, "rev-vdW-DF2": 0.35, "RPBE": 1.02}, {"member": "I", "r²SCAN+rVV10": 0.76, "CCSD(T) on a cluster": 0.71, "HSE06-D3(BJ)": 0.59, "rev-vdW-DF2": 0.62, "RPBE": 1.33, "ωB97M-V on a cluster": 0.59}], "agreement": {"margin": 0.03, "all methods but RPBE and CCSD(T) on a cluster and ωB97M-V on a cluster": {"on_each_member's_sign": {"agree": 2, "disagree": 0}, "on_each_pair's_order": {"agree": 1, "disagree": 0}}, "all methods": {"on_each_member's_sign": {"agree": 2, "disagree": 0}, "on_each_pair's_order": {"agree": 1, "disagree": 0}}, "HSE06-D3(BJ) against r²SCAN+rVV10": {"on_each_member's_sign": {"agree": 2, "disagree": 0}, "on_each_pair's_order": {"agree": 1, "disagree": 0}, "mean_difference": -0.115, "mean_absolute_difference_as_percent_of_the_mean_size": 19.5, "mean_absolute_difference_in_changes_between_members_as_percent_of_their_mean_size": 32.4}, "rev-vdW-DF2 against r²SCAN+rVV10": {"on_each_member's_sign": {"agree": 2, "disagree": 0}, "on_each_pair's_order": {"agree": 1, "disagree": 0}, "mean_difference": -0.105, "mean_absolute_difference_as_percent_of_the_mean_size": 17.8, "mean_absolute_difference_in_changes_between_members_as_percent_of_their_mean_size": 20.6}, "RPBE against r²SCAN+rVV10": {"on_each_member's_sign": {"agree": 2, "disagree": 0}, "on_each_pair's_order": {"agree": 1, "disagree": 0}, "mean_difference": 0.585, "mean_absolute_difference_as_percent_of_the_mean_size": 99.2, "mean_absolute_difference_in_changes_between_members_as_percent_of_their_mean_size": 8.8}}}]}